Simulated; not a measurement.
{"formula": "MgTe", "space_group": "P6_3mc", "property": "band gap's change with temperature", "method": {"name": "the non-adiabatic theory of Allen, Heine and Cardona, with r²SCAN's electrons and harmonic phonons from displaced atoms in a supercell", "program": "VASP 6.6.1, with our DFT code for the Born charges, the electronic permittivity and the expansion's effect on the gap; UPET 0.3.1 for the learned potentials; phonopy 4.13.0 to test the phonons; and our own scripts for the force constants, the longest polar waves, Fröhlich's estimate and the expansion", "known_error": "In our tests on tetrahedral group IV, III–V and II–VI semiconductors, 12 slopes near 300 K were typically 12% off measurement, mostly too gentle, and 15 zero-point shifts 40% off (most against the values in Miglio et al., arXiv:2011.12765), mostly too large in size, but other crystals may err far more: in LiH the method missed nearly all of the gap's measured fall from 0 to 300 K."}, "notes": ["Each shift, and each change of the cell, is from the static crystal, whose atoms are at rest. A band edge's shift is positive upward in energy. The edges' wave vectors are the ground state's, and a real or warm crystal may order its valleys otherwise. Excitons, spin–orbit coupling and the phonons' anharmonicity are left out.", "The thermal expansion is by the quasi-harmonic approximation to first order, in the learned potential PET-OMAD, on a structure that the potential relaxed and DFT didn't. Its strains are put on the cell that is given, and DFT gives their effect on the gap.", "The phonons were calculated in one supercell, of 72 atoms and with one wave vector for its electrons, and interpolated to a mesh of 26×26×16, with a correction for longer polar waves.", "A broadening of the levels by 20 meV leaves the polar phonons' part of the slope unsure by about 20%, and usually too steep.", "The interpolation has the atoms' dipoles but not their quadrupoles, which overstates the piezoelectric coupling to sound, and can steepen the gap's fall by a few hundredths of a meV/K.", "With Te, spin–orbit coupling can change an edge and its shift.", "The vibrations are calculated without rVV10, in the cell that was relaxed with it.", "Fröhlich's binding, αħω, is what the field of the polar phonons alone would give a carrier at its band edge, and is only for comparison. Its mass is the square of the mean of √m over directions and over the edge's bands, a polar phonon's energy from the edge.", "The remaining notes are on the crystal's structure and ground state.", "The gap in r²SCAN+rVV10 is typically 20 to 30% too narrow, by our tests.", "With spin–orbit coupling a gap in r²SCAN+rVV10 is usually too narrow, so it needn't be nearer the real one than the gap without."], "caution": "Some of these results are doubtful; see the notes after them.", "structure": {"cell": {"a": 4.559, "c": 7.426}, "sites": [["Mg", "2b", "1/3", "2/3", 0], ["Te", "2b", "1/3", "2/3", 0.3762]], "relaxed_in": "r²SCAN+rVV10", "starting_structure": "a measured one from the Crystallography Open Database"}, "values": {"slope_at_300_K_meV_per_K": null, "zero_point_shift_meV": null, "shift_at_300_K_meV": null, "change_from_0_to_300_K_meV": null, "band_gap_at_300_K_in_r²SCAN+rVV10_eV": null, "by_vibrations_at_a_fixed_lattice": {"slope_at_300_K_meV_per_K": -0.89, "zero_point_shift_meV": -112, "shift_at_300_K_meV": -320}, "valence_edge_at_a_fixed_lattice": {"at": "Γ", "slope_at_300_K_meV_per_K": 0.46, "zero_point_shift_meV": 67, "shift_at_300_K_meV": 173}, "conduction_edge_at_a_fixed_lattice": {"at": "Γ", "slope_at_300_K_meV_per_K": -0.43, "zero_point_shift_meV": -44, "shift_at_300_K_meV": -147}, "frohlich_coupling": {"hole": 1.3, "electron": 0.54}, "frohlich_binding_meV": {"hole": 47, "electron": 20}, "frohlich_mass_m_e": {"hole": 1.1, "electron": 0.19}, "mean_electronic_permittivity": 5.0, "mean_static_permittivity": 7.2, "mean_polar_phonon_meV": 36, "mean_phonon_meV": 20, "rms_displacement_along_one_axis_pm": {"Mg": {"0 K": 6.4, "300 K": 14.2}, "Te": {"0 K": 4.4, "300 K": 13.1}}}, "measured": ["Measured: static permittivity 6.1 (β, wurtzite)."], "ground_state": {"method": "r²SCAN+rVV10", "program": "our DFT code", "energy_above_hull_meV_per_atom": 0, "band_gap_eV": 3.16, "band_gap_with_spin_orbit_eV": 2.9, "magnetic_order": "none"}, "notes_on_the_results": {"notes": ["The expansion changes the volume by +0.45% at 0 K and +0.48% at 300 K, by which temperature it has changed a by +0.20% and c by +0.08%.", "That would move the gap by −24 meV at 0 K and −28 meV at 300 K, with a slope of −0.062 meV/K.", "A second learned potential, PET-MAD, gives its own expansion, likewise of a structure that it relaxed, which moves the gap by −26 meV at 0 K and −57 meV at 300 K, with a slope of −0.175 meV/K.", "The two potentials differ too much for either to be trusted.", "With that expansion the gap's shifts at 0 and 300 K would be −135 and −347 meV, with a slope of −0.950 meV/K. Those totals are too unsure to be among the values, and the shifts at a fixed lattice aren't those of a real crystal.", "Halving that mesh moves the shifts at 0 and 300 K by 8 and 5 meV, and the slope by 0.07 meV/K.", "In VASP's runs for the vibrations, the gap between the wave vectors of the ground state's edges is 3.20 eV before any shift."]}, "run_times": {"this_property": ["Our DFT code, r²SCAN single point (4 atoms, 75 k-points): 3 s on 4 vCPUs (AMD EPYC).", "Our DFT code, r²SCAN DFPT permittivity and Born charges with their ground state (4 atoms, 75 k-points, 600-point k-mesh for the field's response in a reduced basis): 2.5 min on 4 vCPUs (Intel Xeon).", "The learned potential PET-OMAD, relaxation, and quasi-harmonic phonons in supercells (4-atom unit cell): 53 s on 4 vCPUs (Intel Xeon).", "Our DFT code, r²SCAN+rVV10 single point, 7 runs (4 atoms, 320 k-points): 8 to 10 s each on 4 vCPUs (Intel Xeon), summing to 61 s.", "Our DFT code, r²SCAN+rVV10 single point with band energies, 7 runs (4 atoms, 75 k-points, bands at 39 k-points): 9 to 12 s each on 4 vCPUs (Intel Xeon), summing to 71 s.", "The learned potential PET-MAD, relaxation, and quasi-harmonic phonons in supercells (4-atom unit cell): 75 s on 4 vCPUs (Intel Xeon)."]}}